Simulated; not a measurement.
{"formula": "BiIn3Se6", "space_group": "P2_1/m", "property": "Bader charges", "method": {"name": "r²SCAN+rVV10, with Bader's analysis of the density", "program": "our DFT code", "known_error": "In our tests on over 100 crystals, our DFT code's and VASP's mean charges of an element differed by 0.01 e in the median, and by about 0.3 e at most, in perchlorates, where our DFT code's match a calculation with all the electrons."}, "notes": ["Sites are numbered by element in the order of the structure's list, and are given only where an element's atoms differ by 0.05 e or more.", "A Bader charge is not an oxidation state: in a salt it's usually smaller, and in an alloy it also counts how the atoms share the space.", "Our own script averages the atoms' charges, and gives any maximum of the density on a bond between two like atoms of a non-metal or metalloid to those atoms.", "The values leave out spin–orbit coupling.", "The remaining notes are on the crystal's structure and ground state.", "Without spin–orbit coupling, the gap in r²SCAN+rVV10 of a compound of Pb, Bi or Po can be far wider than the real one, as it is in PbTe and Bi₂Te₃.", "With spin–orbit coupling a gap in r²SCAN+rVV10 is usually too narrow, so it needn't be nearer the real one than the gap without."], "caution": "The crystal's structure or ground state is in some doubt; see the notes after the results.", "structure": {"cell": {"a": 13.11, "b": 4.032, "c": 13.149, "beta": 129.74}, "sites": [["Bi", "2e", 0.094, 0.25, 0.1842], ["In", "2e", 0.2736, 0.25, 0.9852], ["In", "2e", 0.4843, 0.25, 0.6125], ["In", "2e", 0.8822, 0.25, 0.3496], ["Se", "2e", 0.0244, 0.25, 0.7631], ["Se", "2e", 0.1506, 0.25, 0.5423], ["Se", "2e", 0.4872, 0.25, 0.2368], ["Se", "2e", 0.6632, 0.25, 0.5798], ["Se", "2e", 0.6634, 0.25, 0.099], ["Se", "2e", 0.8465, 0.25, 0.9381]], "relaxed_in": "r²SCAN+rVV10", "starting_structure": "a calculated one from the Alexandria database"}, "values": {"mean_charges_e": {"Bi": 1.16, "In": 1.19, "Se": -0.79}, "charges_of_unlike_sites_e": {"Se1": -0.81, "Se2": -0.78, "Se3": -0.75, "Se4": -0.84, "Se5": -0.73, "Se6": -0.82}, "mean_basin_volumes_Å3": {"Bi": 23.6, "In": 18.1, "Se": 31.6}}, "ground_state": {"method": "r²SCAN+rVV10", "program": "our DFT code", "energy_above_hull_meV_per_atom": 13, "magnetic_order": "none"}, "notes_on_the_results": {"notes": ["The remaining notes are on the crystal's structure and ground state.", "The crystal's relaxation moved far from the starting structure.", "The crystal's strongest bonds, judged by their lengths, formed chains before its relaxation, and now form a three-dimensional network.", "The ground state's band edges weren't searched for again with spin–orbit coupling, so its gap with that may be too wide."]}, "run_times": {"this_property": ["Our DFT code, r²SCAN+rVV10 single point with Bader charges (20 atoms, 80 k-points): 49 s on 16 vCPUs (AMD EPYC)."]}}